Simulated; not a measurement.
{"property": "core-level binding energies and their shifts (XPS)", "surface": "bare MgO(100)", "species": "ZnEt2 (diethylzinc), adsorbed whole. Its Zn is bonded to 1 O of the surface.", "structure_from": "r²SCAN+rVV10 in our DFT code relaxed it, after a search with a learned potential. It's the lowest structure found in which the adsorbate stays whole, and its reactions, which may lead lower, weren't searched for. In that functional it lies at -0.94 eV from the clean slab and the free adsorbate.", "series": ["Core levels after adsorption of ZnEt2 on bare oxides, changing the oxide"], "slab": "The slab was cut from the bulk crystal, with 3 planes, of which the lowest is held. Its back is bare and relaxed. Here its cell has 48 Mg, 48 O, Zn, 4 C and 10 H in all, on 1.41 nm², which makes 0.71 of the added species per nm².", "definition": "A binding energy is the energy that takes one electron out of that atom's core shell, with the other electrons relaxed and the nuclei held, as in the main line of an X-ray photoelectron spectrum (XPS). It counts from the clean face's vacuum level, with the substrate's own lines held where they are on the clean face, as spectra are aligned in practice. A measured spectrum counts from the sample's Fermi level, and so lies several eV lower, so it's the distances between the lines here, the substrate's included, that compare with one. A shift is this line less the other, so that a positive one is a higher binding energy. Its initial-state part is the change in the depth of the shell's Kohn–Sham level without a hole, and its final-state part is the rest, which is negative where the hole is better screened. Satellites, multiplets and vibrations are left out.", "method": "Plane-wave PAW DFT in VASP 6.6.1, in r²SCAN, HSE06 and PBEsol, all on that one structure, with a cutoff of 450 eV, real-space projectors, Gaussian smearing of 0.05 eV, the Γ point, and the Coulomb kernel cut off across the vacuum. The PAW files are Mg_GW, O, Zn, C and H. Each energy is the difference of two self-consistent total energies, with and without the hole (ΔSCF). The hole is spherical and has no spin, and the rest of the core is frozen. The runs have no spin. The electron leaves the slab. Our own classical correction turns the thin slab, with a hole in every cell, into a thick solid with one hole. It treats the hole as a charge in a layered dielectric (after Komsa and Pasquarello, Phys. Rev. Lett. 110, 095505, 2013), whose permittivity is the slab's own answer to a field in r²SCAN. With a hole the bands' fillings are held, with few or no empty bands, so VASP's warnings of too few bands and of their order are expected. The energy is minimised until a step gains under 3 meV, or for at most 16 steps (twice, if those still gain over 30), in PBEsol from the ground state's orbitals, and then in each other functional from the last one's. That aims at the state which grows out of the ground state, though where the hole pulls an empty level down, electrons can drift into it. Charges are Bader's, from critic2, and count the hole's own. They're only a rough guide to a shift, since a hole makes its atom's basin swell, and the border between two atoms of one element moves easily. So a species' gain of Bader electrons overstates what the hole draws from the slab, most of all where its atom is bonded to the surface. A bond here is a distance within about 0.4 Å of the sum of two covalent radii.", "scale": "The calculation gives only differences, so each functional is made to match one measured line of each element, which no shift depends on: Zn 2p3/2 at 1021.8 eV from the Fermi level in zinc (as given by the X-Ray Data Booklet), with HSE06 made to match r²SCAN on ZnMe2 gas instead; C 1s at 290.84 eV in CH4 gas (as given by Wang and Chong, 2025); O 1s at 539.9 eV in H2O gas (as given by Ozaki et al., 2016); Mg 2p3/2 at 49.5 eV from the Fermi level in magnesium (as given by the X-Ray Data Booklet), with HSE06 made to match r²SCAN on MgCp2 gas instead. ", "known_errors": "Our lab check was on OH, water and small molecules on oxides, half of them on TiO₂. r²SCAN missed 14 measured shifts between two lines of one element in one sample by 0.30 eV on average, or 11% of their mean size (HSE06 by 0.31 eV and PBEsol by 0.29 eV), and by 1.1 at most, and had the right sign in 14 of the 14 of 0.2 eV or more. It missed 4 distances between lines of unlike elements by 0.34 eV on average, or 0.16% (HSE06 by 0.26 eV and PBEsol by 0.53 eV), and by 0.5 at most. That met our own marks. It had no case like this one, with such a species on this sort of substrate, so these values' errors may be larger. The scale of Zn and Mg is set in a metallic crystal, and carries over to other materials less well. On such scales r²SCAN's binding energies of gases were off from measurements by -0.1 to +0.1 eV for Sn, -1.2 to -0.3 eV for Ti, -1.1 to -0.3 eV for Cr, +0.3 to +0.4 eV for Fe and +0.2 to +0.9 eV for Co (at most 0.3%), and no other element was tested. A distance between such a line and another element's has that error too, and shifts between like compounds should be surer. On the molecules by which we chose the PAW files, r²SCAN's shifts differed on average from those of all-electron PySCF, whose whole core relaxes, by 0.14 eV for Zn (6%; 3 molecules; 0.29 eV in the final-state part alone), 0.05 eV for C (1%; 10 molecules; 0.03 eV in the final-state part alone), 0.03 eV for O (2%; 8 molecules; 0.05 eV in the final-state part alone) and 0.29 eV for Mg (12%; 4 molecules; 0.07 eV in the final-state part alone). In tests on a few insulators and semiconductors, a line moved by 0.03 eV on average and 0.16 at most with the holes twice as far apart, at the same coverage (21 holes, in PBEsol); by 0.03 eV on average and 0.10 at most with a thicker slab (9 holes, in PBEsol); by 0.01 eV on average and 0.08 at most with a finer k-mesh (15 holes, in PBEsol); by 0.03 eV on average and 0.13 at most with a cutoff of 600 eV and exact projectors (9 holes, in r²SCAN). Between our thin slabs of one compound, the distance of the substrate's own lines from each other varies by up to about 0.4 eV (0.7 in SrTiO₃). No shift of a surface species from a free molecule was checked against measurements, and such a one also has the error of the face's vacuum level. The lines are for this coverage, and include the field of the species in the other cells. In three PBEsol tests outside metals, a quarter of the coverage moved a line by 0.14 to 0.37 eV, or 14 to 27% of the species' change to the vacuum level. A line also depends on its structure: bonds 0.02 Å shorter moved one molecule's Hf 4f by 0.22 eV.", "substrate": {"about": "Its own lines are of a hole on one atom near the clean slab's middle, which is only 2 Å under its outermost atoms, moved by their initial-state shifts to the mean of that element's atoms there.", "binding_energy_eV": {"Mg 2p3/2": {"r²SCAN": 53.14, "HSE06": 53.14, "PBEsol": 53.01}, "O 1s": {"r²SCAN": 533.87, "HSE06": 533.69, "PBEsol": 534.04}}, "electronic_permittivity_in_the_slab's_middle_in_r²SCAN": 3.2, "change_of_the_vacuum_level_from_the_clean_face's_in_r²SCAN_eV": 0.35}, "lines": [{"line": "Zn 2p3/2", "atom": "Zn1", "which_is": "Zn in ZnEt2, bonded to 2 C, and to O of the surface", "atoms_like_it_with_itself": 1, "bond_lengths_ang": {"C": [1.98, 1.98], "surface O": [2.12]}, "height_over_the_clean_face's_outermost_heavy_atom_ang": 2.2, "binding_energy_eV": {"r²SCAN": 1026.21, "HSE06": 1026.19, "PBEsol": 1026.16}, "shifts": [{"from": "free ZnEt2's Zn bonded to 2 C", "eV": {"r²SCAN": -2.2, "HSE06": -2.22, "PBEsol": -2.21}, "initial-state_part_in_r²SCAN_eV": -1.05, "final-state_part_in_r²SCAN_eV": -1.15}], "in_r²SCAN": {"bader_charge_without_and_with_the_hole_e": [0.8, 1.33], "species'_gain_of_bader_electrons_with_the_hole": 0.16, "correction_for_the_hole's_images_already_included_eV": 2.2}}, {"line": "C 1s", "atom": "C2", "which_is": "C in ZnEt2, bonded to 2 H, C and Zn", "atoms_like_it_with_itself": 2, "bond_lengths_ang": {"H": [1.1, 1.1], "C": [1.54], "Zn": [1.98]}, "height_over_the_clean_face's_outermost_heavy_atom_ang": 2.8, "binding_energy_eV": {"r²SCAN": 288.07, "HSE06": 288.06, "PBEsol": 288.21}, "shifts": [{"from": "free ZnEt2's C bonded to 2 H, C and Zn", "eV": {"r²SCAN": -1.39, "HSE06": -1.4, "PBEsol": -1.41}, "initial-state_part_in_r²SCAN_eV": -0.36, "final-state_part_in_r²SCAN_eV": -1.03}], "in_r²SCAN": {"bader_charge_without_and_with_the_hole_e": [-0.36, -1.16], "species'_gain_of_bader_electrons_with_the_hole": 0.13, "correction_for_the_hole's_images_already_included_eV": 2.27}}, {"line": "C 1s", "atom": "C3", "which_is": "C in ZnEt2, bonded to 3 H and C", "atoms_like_it_with_itself": 2, "bond_lengths_ang": {"H": [1.09, 1.09, 1.1], "C": [1.54]}, "height_over_the_clean_face's_outermost_heavy_atom_ang": 3.4, "binding_energy_eV": {"r²SCAN": 289.03, "HSE06": 289.03, "PBEsol": 289.05}, "shifts": [{"from": "free ZnEt2's C bonded to 3 H and C", "eV": {"r²SCAN": -1.33, "HSE06": -1.34, "PBEsol": -1.36}, "initial-state_part_in_r²SCAN_eV": -0.39, "final-state_part_in_r²SCAN_eV": -0.94}], "in_r²SCAN": {"bader_charge_without_and_with_the_hole_e": [0.04, -1.07], "species'_gain_of_bader_electrons_with_the_hole": 0.11, "correction_for_the_hole's_images_already_included_eV": 2.35}}, {"line": "O 1s", "atom": "O4", "which_is": "surface O bonded to 5 Mg, and to Zn of the species", "atoms_like_it_with_itself": 1, "bond_lengths_ang": {"Mg": [2.13, 2.13, 2.16, 2.16, 2.2], "species Zn": [2.12]}, "height_over_the_clean_face's_outermost_heavy_atom_ang": 0.1, "binding_energy_eV": {"r²SCAN": 534.07, "HSE06": 533.95, "PBEsol": 534.23}, "shifts": [{"from": "the substrate's own line", "eV": {"r²SCAN": 0.2, "HSE06": 0.25, "PBEsol": 0.19}, "initial-state_part_in_r²SCAN_eV": 0.61, "final-state_part_in_r²SCAN_eV": -0.41}], "in_r²SCAN": {"bader_charge_without_and_with_the_hole_e": [-1.61, -0.94], "correction_for_the_hole's_images_already_included_eV": 2.01}}], "agreement_of_the_functionals": {"shifts_whose_sign_they_agree_on": 4, "shifts_whose_sign_they_disagree_on": 0, "their_mean_span": "0.03 eV, or 2% of the shifts' mean size"}, "clean_face's_top_atoms'_binding_energies_in_r²SCAN_eV": ["O bonded to 5 Mg, 0.0 Å deep: 533.71"], "structure": {"about": "In Å, with z along the outward normal. The atoms with lines are numbered, and the rest of the species and the slab's nearest atoms follow.", "cell_ang": [[11.866, 0.0, 0.0], [0.0, 11.866, 0.0], [0.0, 0.0, 19.0]], "atoms": ["Zn1 0.00 0.00 0.00", "C2 1.29 -1.36 0.64", "C3 -2.60 0.58 1.24", "O4 0.02 0.02 -2.12", "C -1.37 1.28 0.64", "H -3.29 1.28 1.71", "H -3.15 0.04 0.47", "H -2.32 -0.15 2.00", "H -0.85 1.84 1.44", "H -1.71 2.09 -0.03", "C 0.60 -2.59 1.25", "H 0.06 -3.15 0.48", "H 1.30 -3.28 1.72", "H -0.13 -2.31 2.01", "H 1.85 -0.84 1.43", "H 2.09 -1.71 -0.03", "Mg -1.48 1.52 -2.17", "Mg 1.52 -1.48 -2.17", "Mg -1.50 -1.50 -2.26", "Mg 1.54 1.54 -2.26", "Mg 0.02 0.02 -4.32", "O -2.95 2.99 -2.20", "O 2.99 -2.95 -2.20", "O -2.94 0.01 -2.21", "O 0.01 -2.95 -2.21", "O 2.99 0.03 -2.20", "O 0.04 2.99 -2.20", "O -1.45 1.50 -4.30", "O 1.50 -1.45 -4.30", "O -1.46 -1.46 -4.31", "O 1.50 1.50 -4.31", "Mg 4.47 -1.46 -2.23", "Mg -1.46 4.47 -2.23", "Mg -4.43 1.50 -2.23", "Mg 1.50 -4.43 -2.23", "Mg -4.44 -1.46 -2.24", "Mg -1.46 -4.44 -2.24"]}, "run_times": ["the ground state of a slab in VASP, in PBEsol and then r²SCAN and then HSE06, with its answer to a field (111 atoms): 586 s on 16 vCPUs (AMD EPYC).", "a core hole of a slab in VASP, in PBEsol and then r²SCAN and then HSE06, 4 runs (111 atoms): 257 to 544 s each on 16 vCPUs (AMD EPYC, Intel Xeon)."]}